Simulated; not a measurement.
{"formula": "Li2GeO3", "space_group": "Cmc2_1", "property": "the optical frequencies, with the atoms that move in each", "method": {"name": "lattice dynamics at Γ, starting from the crystal as relaxed in rev-vdW-DF2", "program": "VASP 6.6.1", "run_in": "rev-vdW-DF2", "as_run": ["VASP calculated the vibrations at Γ from displacements in rev-vdW-DF2, for the relaxed crystal."], "in_general": "The harmonic frequencies at the zone centre of the primitive cell are calculated in the ground state's own method and magnetic order, for a metal or an insulator. They leave out the longitudinal shift, anharmonicity and the rest of the zone, so they can't show that a crystal is stable. Against 15 or more crystals' measurements, r²SCAN's and HSE06's highest frequency was typically 2 or 3% off, more if soft. Our DFT code gives the force constants, or VASP the forces on displaced atoms, from which our own scripts take them. The scripts impose the crystal's symmetry and the acoustic sum rule, and find the modes."}, "notes": ["VASP calculated the vibrations at Γ from displacements in rev-vdW-DF2, for the relaxed crystal."], "values": {"lowest_optical_vibration_at_Γ_in_cm⁻¹": 149, "highest_vibration_at_Γ_without_the_longitudinal_shift_in_cm⁻¹": 779}, "structure": {"cell": {"a": 9.632, "b": 5.478, "c": 4.894}, "sites": [["Li", "8b", 0.175, 0.1584, 0], ["Ge", "4a", 0, 0.3207, 0.4907], ["O", "4a", 0, 0.3629, 0.8634], ["O", "8b", 0.154, 0.1811, 0.3964]], "relaxed_in": "rev-vdW-DF2", "starting_structure": "a measured one from the Crystallography Open Database"}, "notes_on_the_results": {"notes": ["Optical vibrations at Γ in cm⁻¹, each with the element that has the largest share of its kinetic energy: 149 (62% Ge), 165 (53% Ge), 240 (89% O), 243 (72% Ge), 250 (87% O), 256 (41% O), 276 (55% O), 285 (63% O), 293 (77% O), 311 (62% O), 341 (70% Li), 361 (73% Li), 365 (63% Li), 368 (53% Li), 381 (61% O), 385 (66% O), 388 (65% O), 431 (74% Li), 448 (77% Li), 454 (83% Li), 471 (79% O), 486 (81% Li), 492 (92% Li), 494 (92% Li), 495 (74% Li), 496 (81% Li), 538 (80% O), 635 (94% O), 675 (89% O), 759 (96% O), 777 (91% O), 778 (79% O), 779 (79% O). In a polar crystal these are the transverse frequencies.", "Each element's frequency in cm⁻¹, if one of its atoms moved in every primitive cell, all in step, with the other atoms held, as a root mean square over sites and directions: Li 417, Ge 347 and O 492. The root mean square of all the frequencies at Γ, with the three acoustic ones as zero, is 446 cm⁻¹."]}, "run_times": {"this_calculation": ["VASP, rev-vdW-DF2 forces in one displaced cell for Γ phonons, 20 runs (12 atoms, 72 k-points): 89 s to 3.5 min each on 16 vCPUs, summing to 46 min."]}}